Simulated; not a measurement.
{"formula": "Ti8In", "space_group": "I4/mmm", "property": "electric field gradients and quadrupole couplings", "method": {"name": "r²SCAN", "program": "dft", "known_error": "In our tests on 74 crystals, none a known magnet or with a U, 83 quadrupole couplings lay typically 10% from the measured ones, but small ones can be far off, and in four salts with nearly degenerate d orbitals Fe's Mössbauer splittings were mostly 1.6 to 3 times too large."}, "notes": ["The gradients are for atoms at rest. Vzz is the tensor's principal value of largest size. A coupling is the size of eQVzz/h, for the isotope's tabulated quadrupole moment Q (Stone, IAEA, INDC(NDS)-0833, 2021). A site's number counts its element's sites in the structure's order.", "Spin–orbit coupling is left out, which can move the gradients at and beside In. In our tests it moved some heavy elements' by next to nothing, and Bi's in Bi₂Se₃ by over half.", "The gradients are those of the magnetic state, whose order, uneven filling of the orbitals or slight distortion can give a site a gradient or an asymmetry that the structure's symmetry forbids. Where it makes a site's atoms differ, the largest is given. An NQR line leaves out the hyperfine field of that order, which would split it."], "caution": "Some of these results are doubtful; see the notes after them.", "values": {"sites": {"Ti1": {"Vzz_1e21_V_per_m2": 0.79, "asymmetry": 0.86, "isotope": "49Ti", "quadrupole_coupling_size_MHz": 4.73, "highest_NQR_line_MHz": 0.934}, "Ti2": {"Vzz_1e21_V_per_m2": -1.21, "asymmetry": 0.79, "isotope": "49Ti", "quadrupole_coupling_size_MHz": 7.23, "highest_NQR_line_MHz": 1.45}, "In": {"Vzz_1e21_V_per_m2": -2.23, "asymmetry": 0.1, "Vzz_axis": "along c", "isotope": "115In", "quadrupole_coupling_size_MHz": 41.6, "highest_NQR_line_MHz": 6.93}}}, "structure": {"cell": {"a": 8.929, "c": 4.011}, "sites": [["Ti", "8h", 0.3287, 0.3287, 0], ["Ti", "8i", 0.339, 0, 0], ["In", "2a", 0, 0, 0]], "relaxed_in": "r²SCAN", "starting_structure": "a calculated one from the Alexandria database"}, "ground_state": {"method": "r²SCAN", "program": "dft", "energy_above_hull_meV_per_atom": 33, "magnetic_order": "antiferromagnetic", "kind_of_order_is_decided_in_this_method": false}, "notes_on_the_results": {"notes": ["By Löwdin's projections, In's p orbital along the axis of Vzz holds 1.01 electrons, and the two across it 1.01 each on average. These counts move charge from anions to cations, so they compare only between sites with like neighbours, and to about 0.03 electron. In our tests an imbalance of under 0.2 electron followed the gradient poorly.", "At Ti1 and Ti2, a coarser mesh of k-points may change the gradient by up to a quarter, or by 0.04 × 10²¹ V/m² where it is small.", "Where the asymmetry is near 1, Vzz's sign and axis say little.", "The remaining notes are on the crystal's structure and ground state.", "The magnetic order is undecided, since the lowest states are too close to rank with confidence. DFT often gives a metal weak moments that the real one lacks, so this one's may not be real."]}, "run_times": {"this_property": ["r²SCAN single point with electric field gradients, 2 runs (9 atoms, spin-polarised): 2.1 min (1,296 k-points) and 3.3 min (2,560 k-points) on 16 vCPUs (AMD EPYC).", "r²SCAN single point (9 atoms, 648 k-points, spin-polarised): 94 s on 16 vCPUs (AMD EPYC).", "Together these used 1.9 vCPU-hours."]}}